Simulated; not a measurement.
{"formula": "Tm2Si2O7", "space_group": "P-1", "property": "band gap", "method": {"name": "HSE06, without phonons or spin–orbit coupling", "program": "our DFT code"}, "notes": ["Real 4f levels can lie within the gap, and absorb light below it.", "Coordinates of k are in the reciprocal axes of the conventional cell.", "The remaining notes are on the crystal's structure and ground state.", "A real form can lie above another if it is made at high pressure or temperature. DFT can also misrank two forms, as r²SCAN puts rutile above anatase, and hcp Co above bcc.", "Tm is calculated as trivalent, with its 4f electrons held in the core, so their moment and levels are left out. Its PAW file is pslibrary's, regenerated with an added f projector that was set by agreement with VASP.", "Tm's empty 4f level may really lie below the conduction band, and narrow the gap."], "caution": "The crystal's structure or ground state is in some doubt; see the notes after the results.", "values": {"band_gap_eV": 6.49, "gap_type": "indirect", "valence_top_at": "zone-boundary point k = (0, 0.5, −0.5)", "conduction_bottom_at": "Γ", "least_direct_gap_eV": 6.65, "least_direct_gap_at": "Γ"}, "structure": {"cell": {"a": 6.525, "b": 6.55, "c": 11.901, "alpha": 94.32, "beta": 91.5, "gamma": 92.24}, "sites": [["Tm", "2i", 0.0481, 0.327, 0.114], ["Tm", "2i", 0.1168, 0.0901, 0.3558], ["Tm", "2i", 0.3225, 0.827, 0.1113], ["Tm", "2i", 0.3705, 0.2113, 0.6344], ["Si", "2i", 0.1417, 0.6247, 0.377], ["Si", "2i", 0.1576, 0.1484, 0.8856], ["Si", "2i", 0.3785, 0.7217, 0.5941], ["Si", "2i", 0.4878, 0.6637, 0.8255], ["O", "2i", -0.0015, 0.6651, 0.0818], ["O", "2i", 0.0017, 0.9839, 0.8145], ["O", "2i", 0.0408, 0.2272, 0.5812], ["O", "2i", 0.0722, 0.4123, 0.3075], ["O", "2i", 0.2259, 0.9012, 0.6239], ["O", "2i", 0.2297, 0.0827, 0.0074], ["O", "2i", 0.2834, 0.5715, 0.4873], ["O", "2i", 0.2882, 0.7837, 0.3105], ["O", "2i", 0.2984, 0.705, 0.9068], ["O", "2i", 0.3539, 0.2095, 0.8154], ["O", "2i", 0.3509, 0.4884, 0.1238], ["O", "2i", 0.3848, 0.1362, 0.2139], ["O", "2i", 0.402, 0.5604, 0.6938], ["O", "2i", 0.4116, 0.1725, 0.4485]], "relaxed_in": "r²SCAN", "starting_structure": "a measured one from the Crystallography Open Database"}, "ground_state": {"method": "r²SCAN", "program": "our DFT code", "energy_above_hull_meV_per_atom": 22, "band_gap_eV": 5.43, "magnetic_order_without_4f_moments": "none"}, "notes_on_the_results": {"notes": ["The remaining notes are on the crystal's structure and ground state.", "The crystal lies 22 meV per atom above another structure of this formula, a measured one (COD 2239660) in space group C2/m."], "on_the_method": {"known_error": "In our tests on 19 crystals other than halides to which it gave over 6 eV, HSE06 missed the measured gap, mostly an edge of absorption, by 0.65 eV on average, and was usually too narrow."}}, "run_times": {"this_property": ["Our DFT code, HSE06 single point with band energies (44 atoms, 12 k-points, bands at 6 k-points): 13 min on 16 vCPUs (Intel Xeon)."]}}